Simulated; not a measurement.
{"formula": "CaMgRh4", "space_group": "F-43m", "property": "relaxed structure and formation energy", "method": {"name": "r²SCAN", "program": "dft", "known_error": "On alloys and other crystals with few anions or none in our tests, it missed measured formation enthalpies by 0.05 eV per atom and volumes by 1.5% on average. Its competing phases and elements may have used any of our builds. Put on one zero, their energies agreed within 0.13 meV per atom in nine of ten, but about one magnetic run in fifty ended in another state."}, "notes": ["A learned potential took the relaxation's first steps, and DFT finished it. No distortion of lower symmetry was looked for, except any that an order of spins or orbitals brings, so the crystal may be unstable against one.", "The hull is built from a list of measured and predicted phases of these elements, in the same method. Most of those were relaxed by a learned potential and then loosely by DFT, which in a few left the potential's cell as it was.", "In our tests the cohesive energies of 22 transition metals missed by 0.4 eV per atom on average, and a compound carries its elements' errors in proportion.", "The states at the Fermi level are averaged over about 0.1 eV.", "The formation energy is relative to fcc Ca, hcp Mg and fcc Rh.", "Our list of phases has no other structure of this formula, so none was compared."], "structure": {"cell": {"a": 7.375}, "sites": [["Ca", "4a", 0, 0, 0], ["Mg", "4c", 0.25, 0.25, 0.25], ["Rh", "16e", 0.6247, 0.6247, 0.6247]], "relaxed_in": "r²SCAN", "before_relaxation": {"source": "a calculated one from the Alexandria database", "space_group": "F-43m", "cell": {"a": 7.448}, "sites": [["Ca", "4a", 0, 0, 0], ["Mg", "4c", 0.25, 0.25, 0.25], ["Rh", "16e", 0.6247, 0.6247, 0.6247]]}}, "values": {"formation_energy_eV_per_atom": -0.338, "energy_above_hull_meV_per_atom": 52, "cohesive_energy_eV_per_atom": 4.6, "band_gap_eV": 0.0, "states_at_fermi_level_per_eV_per_atom": 1.04, "unenhanced_sommerfeld_coefficient_mJ_per_K2_per_mol_of_atoms": 2.46, "density_g_per_cm3": 7.88, "volume_Å3_per_atom": 16.71, "magnetic_order": "none", "dimensions_of_bonding": 3, "is_polar": false, "nearest_neighbours_Å": {"Rh–Rh": 2.6, "Ca–Rh": 3.06, "Mg–Rh": 3.06}, "neighbours": {"Ca": "12 Rh at 3.06 Å and 4 Mg at 3.19 Å", "Mg": "12 Rh at 3.06 Å and 4 Ca at 3.19 Å", "Rh": "6 Rh (3 at 2.60 and 3 at 2.61 Å), 3 Mg at 3.06 Å and 3 Ca at 3.06 Å [icosahedron]"}, "lowest_mixture_of_other_formulas": [{"formula": "CaRh2", "space_group": "P6_3/mmc", "share_of_atoms": 0.5, "formation_energy_eV_per_atom": -0.448, "structure_is_by_analogy": true}, {"formula": "MgRh3", "space_group": "Imm2", "share_of_atoms": 0.333, "formation_energy_eV_per_atom": -0.267, "structure_is_from": "the Materials Project"}, {"formula": "MgRh", "space_group": "Pm-3m", "share_of_atoms": 0.167, "formation_energy_eV_per_atom": -0.467, "structure_is_from": "the Materials Project"}], "energy_above_that_mixture_meV_per_atom": 52}, "notes_on_the_results": {"notes": ["No lower state came from starting with parallel or opposed spins. The first, coarse run had moments, which died in the relaxation."]}, "run_times": {"relaxation_and_ground_state": ["The learned potential PET-MAD, first guess at the structure, which DFT may not use (6 atoms): 12 s on 4 vCPUs (AMD EPYC).", "r²SCAN single point, 12 runs: from 4 s (6 atoms, 432 k-points, light settings) to 26 s (12 atoms, 256 k-points, spin-polarised, light settings) on 4 vCPUs (AMD EPYC), summing to 2.5 min.", "r²SCAN single point (12 atoms, 216 k-points, spin-polarised, light settings): 9 s on 16 vCPUs (AMD EPYC).", "r²SCAN relaxation, 2 runs (6 atoms, 7×7×7 k-mesh, spin-polarised): 13 s (4 steps) and 20 s (5 steps) on 4 vCPUs (AMD EPYC).", "r²SCAN single point with band energies (6 atoms, 432 k-points, bands at 96 k-points): 11 s on 4 vCPUs (AMD EPYC).", "Together these used 16 vCPU-minutes."]}}